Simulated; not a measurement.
{"formula": "Ca2Ag3Au", "space_group": "Cm", "property": "plasma frequency and Fermi velocity", "method": {"name": "r²SCAN", "program": "The DFT code and BoltzTraP2 26.3.1", "known_error": "In our tests on 28 metals, its plasma frequencies missed the measured ones by 13% in the median and were mostly too high, most of all in the magnets Fe and FeSn, at 1.7 and 2.6 times the measured."}, "notes": ["BoltzTraP2 interpolated the bands from 1166 irreducible k-points. The sums over the Fermi surface are at 300 K, without spin–orbit coupling. The plasma frequency is Drude's, unscreened. All electrons are taken to have one mean free path λ, which isn't calculated. Correlations that make electrons heavier are left out."], "values": {"plasma_frequency_eV": 4.88, "rms_fermi_velocity_1e5_m_per_s": 7.86, "resistivity_times_mean_free_path_1e-16_ohm_m2": 17.0, "lowest_plasma_frequency_eV": 4.31, "highest_plasma_frequency_eV": 5.49, "resistivity_times_mean_free_path_along_best_axis_1e-16_ohm_m2": 13.4, "resistivity_times_mean_free_path_along_worst_axis_1e-16_ohm_m2": 22.0}, "structure": {"cell": {"a": 10.769, "b": 4.649, "c": 7.194, "beta": 130.66}, "sites": [["Ca", "2a", 0, 0, 0], ["Ca", "2a", 0.0924, 0, 0.596], ["Ag", "2a", 0.3808, 0, 0.5847], ["Ag", "2a", 0.385, 0, 0.1902], ["Ag", "2a", 0.7072, 0, 0.3999], ["Au", "2a", 0.7056, 0, 0.9933]], "relaxed_in": "r²SCAN", "starting_structure": "a calculated one from the Open Quantum Materials Database"}, "ground_state": {"method": "r²SCAN", "program": "dft", "energy_above_hull_meV_per_atom": 21, "magnetic_order": "none"}, "notes_on_the_results": {"notes": ["The plasma frequency is 5.49 eV along b, 4.78 at 15° from the normal to the ab plane and 4.31 at 15° from a, with a root mean square of 4.88. On their own k-mesh, these sums have 0.34 states per eV and atom at the Fermi level.", "The resistivity times λ is 13.4 × 10⁻¹⁶ Ω m² along b, 17.7 at 21° from [101] and 22.0 at 7° from [10−1], with a harmonic mean of 17.0."]}, "run_times": {"this_property": ["r²SCAN single point with band energies (6 atoms, 360 k-points, bands at 157 k-points): 36 s on 4 vCPUs (AMD EPYC).", "r²SCAN single point with band energies, 4 runs (6 atoms, 360 k-points): from 16 s (bands at 320 k-points) to 25 s (bands at 1,166 k-points) on 16 vCPUs (AMD EPYC), summing to 79 s.", "BoltzTraP2, band interpolation and Boltzmann transport, 3 runs (6 atoms, 4 bands): from 8 s (157 irreducible k-points) to 10 s (1,166 irreducible k-points) on 4 vCPUs (AMD EPYC), summing to 26 s.", "Together these used 25 vCPU-minutes."]}}